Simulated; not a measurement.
{"formula": "Gd3AlVS7", "space_group": "P6_3", "property": "electric field gradients and quadrupole couplings", "method": {"name": "r²SCAN", "program": "dft", "known_error": "In our tests on 74 crystals, none a known magnet or with a U, 83 quadrupole couplings lay typically 10% from the measured ones, but small ones can be far off, and in four salts with nearly degenerate d orbitals Fe's Mössbauer splittings were mostly 1.6 to 3 times too large."}, "notes": ["The gradients are for atoms at rest. Vzz is the tensor's principal value of largest size. A coupling is the size of eQVzz/h, for the isotope's tabulated quadrupole moment Q (Stone, IAEA, INDC(NDS)-0833, 2021). A site's number counts its element's sites in the structure's order.", "Spin–orbit coupling is left out, which can move the gradients at and beside Gd. In our tests it moved some heavy elements' by next to nothing, and Bi's in Bi₂Se₃ by over half.", "The gradient at Gd is less sure than the known error says: in our tests on three metals, Gd's was 0.4 to 1.6 times the measured one.", "The gradients are those of the magnetic state, whose order, uneven filling of the orbitals or slight distortion can give a site a gradient or an asymmetry that the structure's symmetry forbids. Where it makes a site's atoms differ, the largest is given. An NQR line leaves out the hyperfine field of that order, which would split it.", "The remaining notes are on the crystal's structure and ground state.", "r²SCAN can choose the wrong magnetic order, or give one to a crystal that really has none."], "caution": "Some of these results are doubtful; see the notes after them.", "values": {"sites": {"Gd": {"Vzz_1e21_V_per_m2": -12.1, "asymmetry": 0.28, "isotope": "155Gd", "quadrupole_coupling_size_MHz": 373, "highest_NQR_line_MHz": 189}, "Al": {"Vzz_1e21_V_per_m2": -0.19, "asymmetry": 0.08, "Vzz_axis": "along c (towards a neighbouring S)", "isotope": "27Al", "quadrupole_coupling_size_MHz": 0.673, "highest_NQR_line_MHz": 0.202}, "V": {"Vzz_1e21_V_per_m2": -0.8, "asymmetry": 0.09, "isotope": "51V", "quadrupole_coupling_size_MHz": 1.01, "highest_NQR_line_MHz": 0.216}, "S1": {"Vzz_1e21_V_per_m2": 4.47, "asymmetry": 0.01, "isotope": "33S", "quadrupole_coupling_size_MHz": 7.5, "highest_NQR_line_MHz": 3.75}, "S2": {"Vzz_1e21_V_per_m2": 1.93, "asymmetry": 0.8, "isotope": "33S", "quadrupole_coupling_size_MHz": 3.24, "highest_NQR_line_MHz": 1.78}, "S3": {"Vzz_1e21_V_per_m2": 2.49, "asymmetry": 0.23, "isotope": "33S", "quadrupole_coupling_size_MHz": 4.17, "highest_NQR_line_MHz": 2.1}}}, "structure": {"cell": {"a": 9.707, "c": 6.17}, "sites": [["Gd", "6c", 0.1535, 0.3782, 0], ["Al", "2b", "1/3", "2/3", 0.4246], ["V", "2a", 0, 0, 0.3363], ["S", "2b", "1/3", "2/3", 0.786], ["S", "6c", 0.1006, 0.2347, 0.5891], ["S", "6c", 0.0925, 0.5707, 0.273]], "relaxed_in": "r²SCAN", "starting_structure": "a calculated one from the Materials Project"}, "ground_state": {"method": "r²SCAN", "program": "dft", "energy_above_hull_meV_per_atom": 0, "magnetic_order": "antiferromagnetic", "kind_of_order_is_decided_in_this_method": false}, "notes_on_the_results": {"notes": ["Among the atoms of Al, Vzz lies along 2 different directions.", "By Löwdin's projections, Al's p orbital along the axis of Vzz holds 0.57 electrons, and the two across it 0.54 each on average. These counts move charge from anions to cations, so they compare only between sites with like neighbours, and to about 0.03 electron. In our tests an imbalance of under 0.2 electron followed the gradient poorly.", "Where the asymmetry is near 1, Vzz's sign and axis say little.", "The remaining notes are on the crystal's structure and ground state.", "The magnetic order is undecided, since the lowest states are too close to rank with confidence.", "Without a U, the gap in r²SCAN of a compound with moments on an open d shell can be several times too narrow."]}, "run_times": {"this_property": ["r²SCAN single point with electric field gradients (24 atoms, 96 k-points, spin-polarised): 2.9 min on 16 vCPUs (AMD EPYC).", "r²SCAN single point (24 atoms, 96 k-points, spin-polarised): 3.3 min on 16 vCPUs (AMD EPYC).", "Together these used 99 vCPU-minutes."]}}